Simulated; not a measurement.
{"formula": "Y3Zn3Sn2", "space_group": "Cmcm", "property": "electric field gradients and quadrupole couplings", "method": {"name": "r²SCAN", "program": "dft", "known_error": "In our tests on 74 crystals, none a known magnet or with a U, 83 quadrupole couplings lay typically 10% from the measured ones, but small ones can be far off, and in four salts with nearly degenerate d orbitals Fe's Mössbauer splittings were mostly 1.6 to 3 times too large."}, "notes": ["The gradients are for atoms at rest. Vzz is the tensor's principal value of largest size. A coupling is the size of eQVzz/h, for the isotope's tabulated quadrupole moment Q (Stone, IAEA, INDC(NDS)-0833, 2021). A site's number counts its element's sites in the structure's order.", "Spin–orbit coupling is left out, which can move the gradients at and beside Sn. In our tests it moved some heavy elements' by next to nothing, and Bi's in Bi₂Se₃ by over half.", "The gradients are those of the magnetic state, whose order, uneven filling of the orbitals or slight distortion can give a site a gradient or an asymmetry that the structure's symmetry forbids. Where it makes a site's atoms differ, the largest is given. An NQR line leaves out the hyperfine field of that order, which would split it."], "caution": "Some of these results are doubtful; see the notes after them.", "structure": {"cell": {"a": 4.386, "b": 11.027, "c": 15.106}, "sites": [["Y", "4c", 0, 0.1388, 0.25], ["Y", "8f", 0, 0.4217, 0.1125], ["Zn", "4c", 0, 0.8654, 0.25], ["Zn", "8f", 0, 0.1052, 0.0335], ["Sn", "8f", 0, 0.2905, 0.6051]], "relaxed_in": "r²SCAN", "starting_structure": "a guess, made by putting other elements into a known structure and scaling its cell"}, "values": {"sites": {"Y1": {"Vzz_1e21_V_per_m2": null}, "Y2": {"Vzz_1e21_V_per_m2": null}, "Zn1": {"Vzz_1e21_V_per_m2": 3.23, "asymmetry": 0.56, "Vzz_axis": "along c", "isotope": "67Zn", "quadrupole_coupling_size_MHz": 9.54, "highest_NQR_line_MHz": 2.71}, "Zn2": {"Vzz_1e21_V_per_m2": 2.07, "asymmetry": 0.81, "Vzz_axis": "at 63° to its shortest bond (to Zn)", "isotope": "67Zn", "quadrupole_coupling_size_MHz": 6.12, "highest_NQR_line_MHz": 1.67}, "Sn": {"Vzz_1e21_V_per_m2": 7.07, "asymmetry": 0.2}}}, "ground_state": {"method": "r²SCAN", "program": "dft", "energy_above_hull_meV_per_atom": 77, "magnetic_order": "ferromagnetic", "kind_of_order_is_decided_in_this_method": false}, "notes_on_the_results": {"notes": ["In 10²¹ V/m², Vzz comes out as −2.72 (asymmetry 0.64) at Y1 and −2.84 (asymmetry 0.85) at Y2. That isn't given as a value, since it changes much with the k-points.", "At Zn1, a coarser mesh of k-points changes the gradient by 9%.", "At Zn2, a coarser mesh of k-points changes the gradient by 17%.", "At Sn, a coarser mesh of k-points may change the gradient by up to a quarter, or by 0.04 × 10²¹ V/m² where it is small.", "Where the asymmetry is near 1, Vzz's sign and axis say little.", "The remaining notes are on the crystal's structure and ground state.", "The crystal's relaxation moved far from the starting structure.", "The magnetic order is undecided, since the lowest states are too close to rank with confidence. DFT often gives a metal weak moments that the real one lacks, so this one's may not be real."]}, "run_times": {"this_property": ["r²SCAN single point with electric field gradients, 2 runs (16 atoms, spin-polarised): 88 s (288 k-points) and 95 s (480 k-points) on 16 vCPUs (AMD EPYC)."]}}